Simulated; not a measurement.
{"formula": "ThSbNSe2", "space_group": "P4/nmm", "property": "one free layer's structure and bands, and the energy to peel it off the crystal", "method": {"name": "r²SCAN+rVV10, with HSE06 for the gap that is marked so", "program": "dft", "known_error": "In our tests its exfoliation energies lay within the wide scatter of measurements for three crystals and 35% under the one measurement for a fourth, the gaps of 11 monolayers were on average a fifth narrower than tunnelling spectra give on a substrate (which itself narrows them), and the ionisation energies of three dichalcogenides were within 0.15 eV of the usual values on a substrate, so that with the narrow gaps their affinities came out 0.4 to 0.6 eV too large, while wide-gap BN's ionisation energy was 1.5 eV too small. Those tests were all without HSE06."}, "notes": ["The layer's other figures leave out spin–orbit coupling.", "The layer was relaxed with about 14 Å of vacuum between its images, keeping its symmetry, and wasn't tested for distortions or unstable vibrations. Its cell is converged to about 0.3% by its stress, with any steps made between relaxations in fixed cells.", "The space group and the ground state are the bulk crystal's, as are the sizes of the errors in the later notes, though their warnings about the method hold for the layer too.", "The remaining notes are on the crystal's structure and ground state.", "The ground state's two gaps alone don't show whether spin–orbit coupling has inverted the bands."], "caution": "Some of these results are doubtful; see the notes after them.", "values": {"exfoliation_energy_meV_per_Å2": 30.5, "exfoliation_energy_meV_per_atom": 50, "layer_band_gap_eV": 0.13, "layer_gap_is_direct": true, "layer_valence_top_at": "X", "layer_conduction_bottom_at": "X", "layer_band_gap_hse06_eV": 0.22, "layer_band_gap_with_spin_orbit_eV": 0.0, "layer_ionisation_energy_eV": 4.87, "layer_electron_affinity_eV": 4.74, "layer_magnetic_order": "none", "layer_thickness_between_outermost_nuclei_Å": 11.35, "layer_strain_when_freed_percent": -0.2, "layer_spacing_in_the_crystal_Å": 14.47, "shortest_contact_between_layers_Å": 3.49}, "structure": {"free_layer": {"layer_group_in_its_standard_setting": "p4/nmm", "cell": {"a": 4.052, "b": 4.052, "gamma": 90.0}, "columns": ["element", "x", "y", "height_Å"], "atoms": [["Th", 0.5, 0.5, -1.173], ["Th", 0.0, 0.0, 1.173], ["Sb", 0.0, 0.0, -5.309], ["Sb", 0.5, 0.5, 5.309], ["N", 0.0, 0.5, 0.0], ["N", 0.5, 0.0, 0.0], ["Se", 0.5, 0.5, -5.675], ["Se", 0.0, 0.0, -2.778], ["Se", 0.5, 0.5, 2.778], ["Se", 0.0, 0.0, 5.675]], "relaxed_in": "r²SCAN+rVV10"}, "bulk_crystal": {"origin_choice": 2, "cell": {"a": 4.059, "c": 14.472}, "sites": [["Th", "2c", 0.25, 0.25, 0.0808], ["Sb", "2c", 0.25, 0.25, 0.6319], ["N", "2a", 0.75, 0.25, 0], ["Se", "2c", 0.25, 0.25, 0.3907], ["Se", "2c", 0.25, 0.25, 0.8077]], "relaxed_in": "r²SCAN+rVV10", "starting_structure": "a calculated one from the Alexandria database"}}, "ground_state": {"method": "r²SCAN+rVV10", "program": "dft", "energy_above_hull_meV_per_atom": 0, "magnetic_order": "none"}, "notes_on_the_results": {"notes": ["Where the edges lie is less sure than the gap, since other valleys may come close.", "In HSE06, by the DFT code, at the same positions and without spin–orbit coupling, the layer's gap is 0.22 eV, direct or nearly so. The crystal's gap in HSE06 is 0.14 eV.", "In the DFT code's r²SCAN+rVV10, the layer's gap is none, or under 0.05 eV, with spin–orbit coupling and 0.13 eV without. The coupling may have inverted the bands, which wasn't tested.", "The shortest contact between the crystal's layers is Sb–Se, which may be partly a chemical bond, unlike those in the van der Waals crystals of our tests.", "The remaining notes are on the crystal's structure and ground state.", "The ground state's bands, in r²SCAN+rVV10, touch or overlap only slightly, and that functional can close a real gap."]}, "run_times": {"this_property": ["r²SCAN+rVV10 single point, 8 runs (10 atoms): from 10 s to 37 s (both of those: 980 k-points) on 16 vCPUs (AMD EPYC), summing to 2.9 min.", "r²SCAN+rVV10 single point, 3 runs (10 atoms, cell with vacuum): from 14 s (64 k-points) to 51 s (196 k-points) on 4 vCPUs (Intel Xeon), summing to 89 s.", "r²SCAN+rVV10 relaxation in a fixed cell, 3 runs (10 atoms, 196 k-points, cell with vacuum): from 14 s (6 steps) to 23 s (5 steps) on 16 vCPUs, summing to 51 s.", "r²SCAN+rVV10 single point with band energies, 6 runs (10 atoms, 64 k-points, cell with vacuum): from 8 s (bands at 38 k-points) to 11 s (bands at 63 k-points) on 16 vCPUs (AMD EPYC), summing to 57 s.", "r²SCAN+rVV10 single point with band energies, 2 runs (10 atoms, 64 k-points, bands at 16 k-points, cell with vacuum): 20 to 21 s each on 4 vCPUs (Intel Xeon).", "HSE06 single point with band energies, 20 runs (10 atoms): from 20 s (50 k-points, bands at 4 k-points) to 78 s (50 k-points, bands at 7 k-points) on 16 vCPUs, summing to 12 min.", "r²SCAN+rVV10+SOC single point with band energies, 2 runs (10 atoms, 36 k-points, cell with vacuum): 10 s (bands at 10 k-points) and 25 s (with a search for the band edges over many further k-points) on 16 vCPUs.", "Together these used 4.9 vCPU-hours."]}}